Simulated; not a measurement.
{"formula": "Na2WO4", "space_group": "Fd-3m", "property": "lattice thermal conductivity", "of": {"temperature_K": 600}, "method": {"name": "the phonons' Boltzmann equation with three-phonon, four-phonon and isotope scattering, and wave-like tunnelling between branches, on forces from r²SCAN", "program": "The DFT code, phono3py 4.13 and FourPhonon 1.3, with our own scripts for the force constants", "known_error": "In our test of r²SCAN near 300 K on 7 crystals with such strongly damped phonons, it was typically a factor of 1.4 from the measured value, and mostly too low."}, "notes": ["The conductivity is a mean over directions, for the perfect lattice as it is at 0 K, whether or not that survives to this temperature.", "The force constants were fitted to the forces in 44 randomly displaced supercells, with Born charges found by perturbation theory with r²SCAN.", "The strongest bonds set the cubic forces' share, which says little of a loosely held atom.", "The carriers' medians are weighted by the heat that each mode carries, and that of the free path needn't be the product of the other two. These medians follow whichever modes still carry the heat, so more scattering can raise them.", "Branches are counted from the lowest at each wavevector.", "The phonons' mesh has 729 wavevectors, and a listed mode's share of the heat is that of all its equivalent wavevectors together. The modes nearest Γ also stand for the longer waves that the mesh misses, so their shares, and those of the lowest frequencies, depend on the mesh. The four-phonon rates are sampled at random, so the lifetime and share of a mode that is scattered mostly that way can be far off.", "Tunnelling between branches is in the conductivity, and is left out of the shares of the heat and of the medians.", "The grains' walls are taken to scatter every phonon.", "Wavevectors q are in the reciprocal axes of the conventional cell.", "The values leave out spin–orbit coupling.", "The remaining notes are on the crystal's structure and ground state.", "In a wide-gap oxide of Ti, V, Nb, Ta, Mo or W, the gap in r²SCAN is typically 0 to 15% below the measured edge of absorption, by our tests."], "caution": "Some of these results are doubtful; see the notes after them.", "structure": {"origin_choice": 2, "cell": {"a": 9.089}, "sites": [["Na", "16c", 0, 0, 0], ["W", "8b", 0.375, 0.375, 0.375], ["O", "32e", 0.2617, 0.2617, 0.2617]], "relaxed_in": "r²SCAN", "starting_structure": "a measured one from the Crystallography Open Database"}, "values": {"conductivity_W_per_m_K": 1.4, "isotopically_pure_conductivity_W_per_m_K": 1.4, "conductivity_in_100_nm_grains_W_per_m_K": 1.2, "frequency_below_which_heat_is_carried_in_100_nm_grains_cm-1": {"50%": 59, "90%": 372}, "percent_of_heat_by_the_lowest_three_branches_in_100_nm_grains": 62, "lattice_thermal_diffusivity_mm2_per_s": 0.48, "isochoric_heat_capacity_MJ_per_m3_K": 2.85, "heat_carriers": {"median_free_path_nm": 4.6, "median_speed_km_per_s": 2.2, "median_lifetime_ps": 2.0, "percent_of_heat_capacity_that_carries_half_the_heat": 1.3}, "frequency_below_which_heat_is_carried_cm-1": {"50%": 57, "90%": 363}, "percent_of_heat_by_frequency_cm-1": {"0 to 100": 69, "100 to 200": 15, "200 to 300": 3, "300 to 400": 5, "400 to 500": 0, "500 to 600": 0, "600 to 700": 0, "700 to 800": 0, "800 to 900": 8}, "percent_of_heat_by_branch": {"1": 24, "2": 19, "3": 23, "4": 1, "5": 2, "6": 2, "7 to 42": 30}, "modes_that_carry_the_most_heat": [{"branch": 3, "at": "q = (1/9, 1/9, 1/9)", "equivalent_wavevectors": 8, "frequency_cm-1": 31, "speed_km_per_s": 4.2, "lifetime_ps": 11, "percent_of_heat": 9.2}, {"branch": 1, "at": "q = (1/9, 1/9, 1/9)", "equivalent_wavevectors": 8, "frequency_cm-1": 19, "speed_km_per_s": 2.6, "lifetime_ps": 12, "percent_of_heat": 3.7}, {"branch": 2, "at": "q = (1/9, 1/9, 1/9)", "equivalent_wavevectors": 8, "frequency_cm-1": 19, "speed_km_per_s": 2.6, "lifetime_ps": 12, "percent_of_heat": 3.7}, {"branch": 1, "at": "q = (2/9, 2/9, 0)", "equivalent_wavevectors": 12, "frequency_cm-1": 28, "speed_km_per_s": 2.5, "lifetime_ps": 8.7, "percent_of_heat": 2.7}, {"branch": 3, "at": "q = (2/9, 2/9, 0)", "equivalent_wavevectors": 12, "frequency_cm-1": 49, "speed_km_per_s": 3.8, "lifetime_ps": 3.6, "percent_of_heat": 2.7}, {"branch": 1, "at": "q = (1/3, 1/9, 1/9)", "equivalent_wavevectors": 24, "frequency_cm-1": 33, "speed_km_per_s": 2.3, "lifetime_ps": 5.5, "percent_of_heat": 2.7}, {"branch": 3, "at": "q = (1/3, 1/9, 1/9)", "equivalent_wavevectors": 24, "frequency_cm-1": 58, "speed_km_per_s": 3.7, "lifetime_ps": 2.0, "percent_of_heat": 2.7}, {"branch": 1, "at": "q = (4/9, 2/9, 0)", "equivalent_wavevectors": 24, "frequency_cm-1": 44, "speed_km_per_s": 2.3, "lifetime_ps": 5.6, "percent_of_heat": 2.5}], "heat_capacity_weighted_anharmonic_linewidth_percent_of_frequency": 6.8, "cubic_forces_at_classical_thermal_displacements_percent_of_harmonic": 22, "four_phonon_percent_of_heat_carrying_phonons_scattering": 20, "tunnelling_percent_of_conductivity": 28}, "ground_state": {"method": "r²SCAN", "program": "dft", "energy_above_hull_meV_per_atom": 0, "magnetic_order": "none"}, "notes_on_the_results": {"notes": ["The conductivity would be 43% higher without four-phonon scattering, and unchanged in the relaxation-time approximation. The rise without four-phonon scattering is more than those collisions' share suggests, partly since it rests on modes with little other scattering, which are sampled coarsely.", "Our own correction for the longest sound waves, which phono3py's mesh samples poorly, gives 9% of the conductivity.", "Tunnelling isn't calculated again for the mean values without four-phonon scattering, with one isotope of each element and in grains, but is held at 0.38 W/(m K).", "By the fitted force constants, the lowest optical mode at Γ is 95 cm⁻¹, with 82% of its kinetic energy on W and 18% on O; and the lowest mode of the waves that double the cell, at L, is 62 cm⁻¹, moving the atoms mostly across the wavevector, with 74% of its kinetic energy on W and 20% on O.", "At 600 K its phonons are strongly damped. Heat then also shifts their frequencies, which is left out, and can change the value by a third or more.", "A separate calculation of its harmonic spectrum, by frozen waves, found no imaginary mode at its own wavevectors.", "The remaining notes are on the crystal's structure and ground state.", "Learned potentials relaxed some other structures of this formula and put them higher, and DFT didn't calculate them, so one may still be lower."]}, "run_times": {"this_property": ["Drawing of randomly displaced supercells: 1 s on 4 vCPUs (AMD EPYC).", "r²SCAN single point, 16 runs: from 9 s (42 atoms, 4 k-points) to 21 s (42 atoms, 2×2×2 k-mesh) on 4 vCPUs (AMD EPYC), summing to 4.5 min.", "r²SCAN single point, 32 runs: from 9 s (42 atoms, 12 k-points) to 29 s (70 atoms, 12 k-points) on 16 vCPUs (AMD EPYC), summing to 6.7 min.", "r²SCAN DFPT permittivity and Born charges with their ground state (14 atoms, 4×4×4 k-mesh, further k-points of its own for the field's response): 15 s on 4 vCPUs (AMD EPYC).", "phono3py and FourPhonon, phonon Boltzmann transport with three-phonon scattering and randomly sampled four-phonon processes, after a fit of force constants to given forces (14 atoms, 729 three-phonon q-points): 91 s on 16 vCPUs (AMD EPYC).", "Together these used 2.5 vCPU-hours."]}}